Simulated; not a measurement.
{"property": "how strain changes a hop's barrier", "host": "polar orthorhombic HfO2", "formula": "HfO2", "defect": "an interstitial Fe", "symbol": "Fe_i", "method": "Plane-wave PAW DFT, in a supercell of 144 sites with one k-point away from Γ, Gaussian smearing of 0.01 eV and no symmetry, at 0 K and without vibrations, dispersion or spin–orbit coupling. The starts are the lowest form and the highest saddle of the lowest path for long-range travel that a search with elastic bands had found in r²SCAN, without strain and with an older build. r²SCAN relaxed the atoms to 0.005 eV/Å without strain, and to 0.01 at each strain of the series. The saddle, to twice those forces, came from a minimum-mode search that tested its curvature and order once but not its ends, and was mostly followed by relaxations across that mode and our own Newton steps along it. HSE06 and PBEsol each moved the atoms again, without strain. Each method has its own lattice and elastic constants, and its cutoff's middle is 570 eV in r²SCAN, 510 eV in HSE06 and 510 eV in PBEsol. Each relaxed cell was searched for lower electronic states, with an open shell's net spin held. A strained one starts from the unstrained structure and magnetic order, so another form may come lower under strain. Dipoles come from the stress less the perfect supercell's, averaged over the defect's own symmetry.", "known_error": "This kind missed its check against measurements. The main methods missed five measured migration volumes, all small, by 93% of their mean size on average. Only one was in a host with a gap, germanium, where r²SCAN has the right sign but over twice the size. No saddle's anisotropy was checked. A migration volume can depend on the supercell's size, mostly in oxides and Ge. In r²SCAN a larger supercell changed 13 of 77 migration volumes by over 10% and 0.5 Å³, with a median of 19% among those. Ten of them were among the 32 in oxides, and two among the five in Ge.", "definitions": "Strain and stress are positive in tension. The conventional cell's a lies along x and its b in the plane of x and y, and tensors are listed as xx, yy, zz, yz, xz and xy. The elastic dipole is minus the formation energy's slope in the strain, with the atoms' chemical potentials fixed. The relaxation volume is that energy's slope in the pressure, where 1 Å³ is 6.24 meV/GPa. It's the crystal's change of volume at a fixed number of sites. An atom's listed neighbours are only its nearest, and may leave out bonds that are over about a tenth longer. The barrier is the saddle's energy over the lowest form's, which needn't lie beside it, and leaves out the defect's formation. The migration dipole is the saddle's less the mean over the lowest form's orientations, and a positive migration volume means that pressure raises the barrier. Under biaxial strain the crystal is a film on the named plane with a free face, and under uniaxial stress a bar along the named direction with free sides, both by linear elasticity.", "notes": ["This charge needn't be the stable one at a given Fermi level.", "Without strain, one such path runs only along one line, or any equivalent one, and the search found none as low that spreads further.", "All the methods share a supercell and k-point that needn't have the host's symmetry. Where an unpaired electron has nearly equal orbitals to choose from, that can pick one or turn the dipole."], "host_crystal": {"space_group": "Pca2_1", "a_b_c_Å": {"r²SCAN": [5.246, 5.03, 5.059], "HSE06": [5.245, 5.034, 5.061], "PBEsol": [5.228, 5.018, 5.042]}, "volume_per_atom_Å3": {"r²SCAN": 11.12, "HSE06": 11.14, "PBEsol": 11.02}, "bulk_modulus_GPa": {"r²SCAN": 223, "HSE06": 222, "PBEsol": 222}, "elastic_constants_in_r²SCAN_GPa": {"C11": 391, "C12": 149, "C13": 112, "C22": 419, "C23": 134, "C33": 411, "C44": 98, "C55": 94, "C66": 138}, "band_gap_eV": {"r²SCAN": 4.94, "HSE06": 6.09, "PBEsol": 4.34}, "gap_under_pressure_meV_per_GPa": {"r²SCAN": 11.1, "HSE06": 8.8, "PBEsol": 11.4}}, "lowest_form": {"charge": 0, "net_spin_μB": 2, "structure_in_r²SCAN": {"point_group_within_0.04_Å": "1", "in_words": "One Fe lies between the sites, with 5 O at 1.94 to 2.15 Å and 3 Hf at 2.43 to 2.55 Å. The largest moments, in μB, are 1.87 on Fe.", "nearest_atoms_Å": ["Fe 0.00 0.00 0.00", "O 1.40 0.76 -1.11", "O -0.90 -1.43 1.06", "O -1.37 1.30 -0.88", "O -0.14 1.31 1.66", "O -0.64 -1.41 -1.49", "Hf -2.39 -0.42 -0.17", "Hf 0.43 2.42 -0.20", "Hf 0.78 -0.41 2.40"]}, "Bader_charges_and_volumes_in_r²SCAN": "Fe +0.58 e and 9.3 Å³; the perfect host's Hf +2.74 e and 9.8 Å³; the perfect host's O -1.37 e and 11.8 Å³", "elastic_dipole_eV": {"r²SCAN": [15.2, 14.4, 13.0, 0.8, 0.5, 1.3], "HSE06": [15.0, 14.5, 12.8, 1.0, 0.5, 1.5], "PBEsol": [13.9, 13.3, 12.0, 0.9, 0.8, 1.5]}, "relaxation_volume_Å3": {"r²SCAN": 10.2, "HSE06": 10.2, "PBEsol": 9.4}}, "saddle": {"charge": 0, "net_spin_μB": 2, "structure_in_r²SCAN": {"point_group_within_0.04_Å": "1", "in_words": "One Fe lies between the sites, with 3 O at 1.89 to 2.02 Å, 1 O at 2.23 Å, 2 Hf at 2.35 to 2.40 Å and 1 Hf at 2.59 Å. One O has 1 Fe at 1.89 Å and 3 Hf at 2.18 to 2.27 Å, and lies 0.58 Å from a site of O, which in the perfect crystal has 3 neighbours at a mean 2.10 Å. The host's other largest moves are O by 0.39 Å and Hf by 0.37 Å. The largest moments, in μB, are 1.83 on Fe.", "nearest_atoms_Å": ["O 0.51 -0.68 0.41", "Fe -0.51 0.68 -0.41", "O -0.76 2.57 -0.67", "O -2.44 0.36 0.08", "Hf -1.51 -1.38 0.81", "Hf 1.36 1.26 0.98", "O -1.01 -0.29 -2.36", "Hf 0.78 -1.38 -1.73", "Hf -2.09 1.48 -1.95"]}, "Bader_charges_and_volumes_in_r²SCAN": "Fe +0.51 e and 10.6 Å³; O -1.32 e and 10.5 Å³", "elastic_dipole_eV": {"r²SCAN": [21.2, 15.8, 13.4, -4.5, 7.3, -4.7], "HSE06": [21.6, 16.3, 13.9, -4.3, 8.0, -4.4], "PBEsol": [20.4, 15.5, 13.1, -4.3, 6.4, -4.6]}, "relaxation_volume_Å3": {"r²SCAN": 12.1, "HSE06": 12.6, "PBEsol": 11.7}}, "hop": {"largest_moves_between_its_ends": "Fe by (1.5, 0.0, -2.5) Å", "barrier_eV": {"r²SCAN": 1.6, "HSE06": 1.58, "PBEsol": 1.56}, "migration_dipole_eV": {"r²SCAN": [6.0, 1.3, 0.4, -4.5, 7.3, -4.7], "HSE06": [6.5, 1.7, 1.1, -4.3, 8.0, -4.4], "PBEsol": [6.5, 2.2, 1.1, -4.3, 6.4, -4.6]}, "migration_volume_Å3": {"r²SCAN": 1.9, "HSE06": 2.4, "PBEsol": 2.3}, "slopes_of_the_barrier": {"meV_per_%_of_biaxial_strain": {"(0 0 1)": {"r²SCAN": -71, "HSE06": -77, "PBEsol": -80}}, "meV_per_%_of_strain_under_uniaxial_stress": {"[1 0 0]": {"r²SCAN": -55, "HSE06": -59, "PBEsol": -56}}}, "classical_rates_with_an_assumed_prefactor_of_1e13_per_s": {"at_400_°C": {"log10_of_hops_per_s": {"r²SCAN": 1.0, "HSE06": 1.1, "PBEsol": 1.3}, "factor_at_1_GPa_of_pressure": {"r²SCAN": 0.81, "HSE06": 0.77, "PBEsol": 0.78}, "range_of_the_methods_in_decades": 0.3}}}, "agreement_of_the_methods": "Each of the defect's volumes and slopes has 3 methods. Of the 5 that aren't close to zero, they agree on every sign, and their range is a median 8% of the largest size.", "series_in_r²SCAN": {"hydrostatic_pressure": {"volume_change_%": [-1.5, 0.0, 1.5], "pressure_GPa": [3.49, 0.0, -3.19], "lowest_form": {"change_in_formation_energy_meV": [217, 0, -210], "mean_distance_from_Fe_to_its_5_nearest_O_Å": [2.05, 2.058, 2.066]}, "saddle": {"change_in_formation_energy_meV": [256, 0, -250], "mean_distance_from_Fe_to_its_3_nearest_O_Å": [1.933, 1.944, 1.955]}, "barrier_eV": [1.638, 1.598, 1.557]}, "biaxial_strain_on_(0 0 1)": {"strain_%": [-2.0, -1.0, 0.0, 1.0, 2.0], "stress_GPa": [-10.48, -5.03, 0.0, 4.53, 8.4], "volume_change_per_unit_strain": 1.4, "lowest_form": {"change_in_formation_energy_meV": [432, 218, 0, -220, -449], "mean_distance_from_Fe_to_its_5_nearest_O_Å": [2.049, 2.053, 2.058, 2.065, 2.078]}, "saddle": {"change_in_formation_energy_meV": [582, 290, 0, -288, -577], "mean_distance_from_Fe_to_its_3_nearest_O_Å": [1.91, 1.927, 1.944, 1.964, 1.989]}, "barrier_eV": [1.748, 1.67, 1.598, 1.53, 1.47]}, "uniaxial_stress_along_[1 0 0]": {"strain_%": [-1.0, 0.0, 1.0], "stress_GPa": [-3.38, 0.0, 3.15], "volume_change_per_unit_strain": 0.52, "lowest_form": {"change_in_formation_energy_meV": [85, 0, -86], "mean_distance_from_Fe_to_its_5_nearest_O_Å": [2.057, 2.058, 2.059]}, "saddle": {"change_in_formation_energy_meV": [138, 0, -143], "mean_distance_from_Fe_to_its_3_nearest_O_Å": [1.939, 1.944, 1.95]}, "barrier_eV": [1.652, 1.598, 1.541]}}, "run_times": ["r²SCAN relaxation and search for lower states of the perfect supercell, in the DFT code (144 atoms): 171 s on 16 vCPUs (AMD EPYC).", "r²SCAN relaxation and search for lower states, in the DFT code (145 atoms): 466 s on 16 vCPUs (Intel Xeon 6975P-C).", "r²SCAN relaxations and searches for lower states under strain of the perfect supercell, in the DFT code, 3 runs (144 atoms): 252 to 462 s each on 16 vCPUs (AMD EPYC).", "r²SCAN relaxations and searches for lower states under strain, in the DFT code (145 atoms): 4,393 s on 16 vCPUs (AMD EPYC 9755).", "r²SCAN saddle search and search for lower states, in the DFT code (145 atoms): 3,427 s on 16 vCPUs (Intel Xeon).", "r²SCAN saddle searches and searches for lower states under strain, in the DFT code (145 atoms): 3,446 s on 16 vCPUs (Intel Xeon).", "HSE06 relaxation and search for lower states of the perfect supercell, in the DFT code (144 atoms): 43 s on one H200.", "HSE06 relaxation and search for lower states, in the DFT code (145 atoms): 2,081 s on 16 vCPUs (AMD EPYC).", "HSE06 saddle search and search for lower states, in the DFT code (145 atoms): 1,906 s on 16 vCPUs (AMD EPYC).", "PBEsol relaxation and search for lower states of the perfect supercell, in the DFT code (144 atoms): 105 s on 8 vCPUs (AMD EPYC).", "PBEsol relaxation and search for lower states, in the DFT code (145 atoms): 618 s on 8 vCPUs (Intel Xeon).", "PBEsol saddle search and search for lower states, in the DFT code (145 atoms): 1,594 s on 8 vCPUs (AMD EPYC)."]}